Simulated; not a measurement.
{"formula": "CaLaFeSnO6", "space_group": "Pc", "property": "infrared spectrum", "method": {"name": "r²SCAN+U (U = 2.5 eV on Fe), from the harmonic vibrations at Γ and the Born charges, with those charges from Berry phases, and with the electronic permittivity in HSE06", "program": "dft", "known_error": "In our tests of r²SCAN on 200 measured infrared and Raman lines of 41 crystals, half of the frequencies were within 1.6% and nine in ten within 7%, soft ones worst, but no intensity was compared with a measurement; none of those tests was on a magnet."}, "notes": ["In our tests HSE06's electronic permittivity was 5% below the measured one in MnO, and 7 to 25% below PBEsol+U's in four oxides.", "By symmetry, the optical modes are 28A′ + 29A″, seen in both Raman and infrared spectra.", "Only a few kinds of bond are examined in naming a mode's motion, so it may also stretch others.", "The lines are at their harmonic, transverse frequencies. Stability away from Γ wasn't calculated. Intensities are areas, averaged over directions and for a mole of the formula as it's written. A relative one has the largest as 100. Brackets give the direction of the field that is absorbed. Only the main shares of the kinetic energy are given.", "The values leave out spin–orbit coupling.", "The remaining notes are on the crystal's structure and ground state.", "In our tests on oxides, the gap in r²SCAN with a U missed measured ones by 0.5 eV on average, and was about as often too wide as too narrow.", "r²SCAN+U can choose the wrong magnetic order, or give one to a crystal that really has none."], "caution": "Some of these results are doubtful; see the notes after them.", "structure": {"cell": {"a": 5.551, "b": 5.66, "c": 9.651, "beta": 124.93}, "sites": [["Ca", "2a", 0, 0.2006, 0], ["La", "2a", 0.477, 0.2898, 0.4995], ["Fe", "2a", 0.2374, 0.2495, 0.7507], ["Sn", "2a", 0.7356, 0.2498, 0.2487], ["O", "2a", 0.0765, 0.0383, 0.296], ["O", "2a", 0.3889, 0.4566, 0.2002], ["O", "2a", 0.48, 0.0425, 0.7035], ["O", "2a", 0.5799, 0.2753, 0.9974], ["O", "2a", 0.9038, 0.2201, 0.5017], ["O", "2a", 0.9914, 0.4534, 0.7988]], "relaxed_in": "r²SCAN+U (U = 2.5 eV on Fe)", "starting_structure": "a calculated one from the Materials Project"}, "values": {"infrared_active_lines": 57, "strongest_line_cm-1": 288, "its_intensity_km_per_mol": 940, "total_intensity_km_per_mol": 9362, "highest_polar_longitudinal_frequency_cm-1": 693, "lines": [{"frequency_cm-1": 96, "symmetry": "A″ (∥ b)", "relative_intensity": 2, "raman_active": true, "kinetic_energy": "La 56%, Sn 22%"}, {"frequency_cm-1": 97, "symmetry": "A′ (⊥ b)", "relative_intensity": 2, "raman_active": true, "kinetic_energy": "La 81%"}, {"frequency_cm-1": 107, "symmetry": "A″ (∥ b)", "relative_intensity": 0, "raman_active": true, "kinetic_energy": "La 76%"}, {"frequency_cm-1": 133, "symmetry": "A′ (⊥ b)", "relative_intensity": 16, "raman_active": true, "kinetic_energy": "O 35%, Sn 34%, Ca 16%"}, {"frequency_cm-1": 141, "symmetry": "A′ (⊥ b)", "relative_intensity": 0, "raman_active": true, "kinetic_energy": "O 55%, La 23%, Ca 18%"}, {"frequency_cm-1": 145, "symmetry": "A″ (∥ b)", "relative_intensity": 0, "raman_active": true, "kinetic_energy": "Sn 35%, La 31%, O 17%"}, {"frequency_cm-1": 149, "symmetry": "A′ (⊥ b)", "relative_intensity": 22, "raman_active": true, "kinetic_energy": "La 64%, Sn 15%"}, {"frequency_cm-1": 158, "symmetry": "A″ (∥ b)", "relative_intensity": 20, "raman_active": true, "kinetic_energy": "La 66%"}, {"frequency_cm-1": 163, "symmetry": "A′ (⊥ b)", "relative_intensity": 32, "raman_active": true, "kinetic_energy": "La 30%, O 28%, Ca 22%"}, {"frequency_cm-1": 164, "symmetry": "A′ (⊥ b)", "relative_intensity": 10, "raman_active": true, "kinetic_energy": "Ca 42%, Fe 25%"}, {"frequency_cm-1": 167, "symmetry": "A″ (∥ b)", "relative_intensity": 3, "raman_active": true, "kinetic_energy": "Ca 60%, O 16%, Fe 16%"}, {"frequency_cm-1": 167, "symmetry": "A′ (⊥ b)", "relative_intensity": 18, "raman_active": true, "kinetic_energy": "Ca 70%, O 15%"}, {"frequency_cm-1": 171, "symmetry": "A″ (∥ b)", "relative_intensity": 0, "raman_active": true, "kinetic_energy": "O 37%, Sn 35%, Fe 18%"}, {"frequency_cm-1": 172, "symmetry": "A″ (∥ b)", "relative_intensity": 0, "raman_active": true, "kinetic_energy": "O 45%, Sn 34%, Fe 16%"}, {"frequency_cm-1": 197, "symmetry": "A″ (∥ b)", "relative_intensity": 6, "raman_active": true, "kinetic_energy": "Ca 54%, O 36%"}, {"frequency_cm-1": 202, "symmetry": "A″ (∥ b)", "relative_intensity": 2, "raman_active": true, "kinetic_energy": "O 61%, Ca 34%"}, {"frequency_cm-1": 219, "symmetry": "A″ (∥ b)", "relative_intensity": 20, "raman_active": true, "kinetic_energy": "O 43%, Fe 26%, Ca 21%"}, {"frequency_cm-1": 222, "symmetry": "A″ (∥ b)", "relative_intensity": 0, "raman_active": true, "kinetic_energy": "Ca 40%, O 26%, Fe 23%"}, {"frequency_cm-1": 232, "symmetry": "A′ (⊥ b)", "relative_intensity": 8, "raman_active": true, "kinetic_energy": "Ca 50%, O 37%"}, {"frequency_cm-1": 232, "symmetry": "A″ (∥ b)", "relative_intensity": 4, "raman_active": true, "kinetic_energy": "O 77%"}, {"frequency_cm-1": 245, "symmetry": "A′ (⊥ b)", "relative_intensity": 72, "raman_active": true, "kinetic_energy": "O 40%, Fe 39%"}, {"frequency_cm-1": 250, "symmetry": "A′ (⊥ b)", "relative_intensity": 78, "raman_active": true, "kinetic_energy": "O 40%, Fe 32%, Sn 22%"}, {"frequency_cm-1": 258, "symmetry": "A″ (∥ b)", "relative_intensity": 55, "raman_active": true, "kinetic_energy": "O 83%"}, {"frequency_cm-1": 260, "symmetry": "A′ (⊥ b)", "relative_intensity": 22, "raman_active": true, "kinetic_energy": "O 53%, Sn 17%"}, {"frequency_cm-1": 273, "symmetry": "A′ (⊥ b)", "relative_intensity": 0, "raman_active": true, "kinetic_energy": "O 92%"}, {"frequency_cm-1": 282, "symmetry": "A′ (⊥ b)", "relative_intensity": 6, "raman_active": true, "kinetic_energy": "Fe 48%, Sn 26%, O 18%"}, {"frequency_cm-1": 284, "symmetry": "A″ (∥ b)", "relative_intensity": 25, "raman_active": true, "kinetic_energy": "Fe 66%, O 20%"}, {"frequency_cm-1": 288, "symmetry": "A″ (∥ b)", "relative_intensity": 100, "raman_active": true, "kinetic_energy": "O 59%, Sn 30%"}, {"frequency_cm-1": 291, "symmetry": "A′ (⊥ b)", "relative_intensity": 4, "raman_active": true, "kinetic_energy": "O 43%, Fe 37%"}, {"frequency_cm-1": 298, "symmetry": "A′ (⊥ b)", "relative_intensity": 5, "raman_active": true, "kinetic_energy": "O 89%"}, {"frequency_cm-1": 305, "symmetry": "A″ (∥ b)", "relative_intensity": 3, "raman_active": true, "kinetic_energy": "O 28%, Fe 27%, Ca 21%"}, {"frequency_cm-1": 320, "symmetry": "A″ (∥ b)", "relative_intensity": 3, "raman_active": true, "kinetic_energy": "O 82%"}, {"frequency_cm-1": 328, "symmetry": "A′ (⊥ b)", "relative_intensity": 9, "raman_active": true, "kinetic_energy": "O 93%"}, {"frequency_cm-1": 331, "symmetry": "A″ (∥ b)", "relative_intensity": 0, "raman_active": true, "kinetic_energy": "O 88%"}, {"frequency_cm-1": 332, "symmetry": "A′ (⊥ b)", "relative_intensity": 89, "raman_active": true, "kinetic_energy": "O 77%"}, {"frequency_cm-1": 341, "symmetry": "A′ (⊥ b)", "relative_intensity": 79, "raman_active": true, "kinetic_energy": "O 62%, Sn 16%"}, {"frequency_cm-1": 345, "symmetry": "A″ (∥ b)", "relative_intensity": 0, "raman_active": true, "kinetic_energy": "O 92%"}, {"frequency_cm-1": 357, "symmetry": "A′ (⊥ b)", "relative_intensity": 63, "raman_active": true, "kinetic_energy": "O 71%"}, {"frequency_cm-1": 398, "symmetry": "A″ (∥ b)", "relative_intensity": 5, "raman_active": true, "kinetic_energy": "O 78%"}, {"frequency_cm-1": 410, "symmetry": "A′ (⊥ b)", "relative_intensity": 5, "raman_active": true, "kinetic_energy": "O 99%"}, {"frequency_cm-1": 412, "symmetry": "A″ (∥ b)", "relative_intensity": 3, "raman_active": true, "kinetic_energy": "O 97%"}, {"frequency_cm-1": 417, "symmetry": "A′ (⊥ b)", "relative_intensity": 4, "raman_active": true, "kinetic_energy": "O 99%"}, {"frequency_cm-1": 425, "symmetry": "A′ (⊥ b)", "relative_intensity": 0, "raman_active": true, "kinetic_energy": "O 91%"}, {"frequency_cm-1": 447, "symmetry": "A″ (∥ b)", "relative_intensity": 0, "raman_active": true, "kinetic_energy": "O 97%"}, {"frequency_cm-1": 469, "symmetry": "A′ (⊥ b)", "relative_intensity": 0, "raman_active": true, "kinetic_energy": "O 100%", "motion": "stretches Sn–O"}, {"frequency_cm-1": 476, "symmetry": "A″ (∥ b)", "relative_intensity": 2, "raman_active": true, "kinetic_energy": "O 93%", "motion": "stretches Sn–O"}, {"frequency_cm-1": 476, "symmetry": "A′ (⊥ b)", "relative_intensity": 0, "raman_active": true, "kinetic_energy": "O 100%", "motion": "stretches Sn–O and Fe–O"}, {"frequency_cm-1": 505, "symmetry": "A″ (∥ b)", "relative_intensity": 8, "raman_active": true, "kinetic_energy": "O 91%"}, {"frequency_cm-1": 546, "symmetry": "A″ (∥ b)", "relative_intensity": 6, "raman_active": true, "kinetic_energy": "O 94%", "motion": "stretches Sn–O and Fe–O"}, {"frequency_cm-1": 551, "symmetry": "A′ (⊥ b)", "relative_intensity": 0, "raman_active": true, "kinetic_energy": "O 95%", "motion": "stretches Sn–O and Fe–O"}, {"frequency_cm-1": 559, "symmetry": "A″ (∥ b)", "relative_intensity": 64, "raman_active": true, "kinetic_energy": "O 95%", "motion": "stretches Sn–O and Fe–O"}, {"frequency_cm-1": 568, "symmetry": "A′ (⊥ b)", "relative_intensity": 65, "raman_active": true, "kinetic_energy": "O 96%", "motion": "stretches Sn–O and Fe–O"}, {"frequency_cm-1": 570, "symmetry": "A″ (∥ b)", "relative_intensity": 2, "raman_active": true, "kinetic_energy": "O 95%", "motion": "stretches Sn–O and Fe–O"}, {"frequency_cm-1": 584, "symmetry": "A′ (⊥ b)", "relative_intensity": 50, "raman_active": true, "kinetic_energy": "O 96%", "motion": "stretches Sn–O and Fe–O"}, {"frequency_cm-1": 640, "symmetry": "A″ (∥ b)", "relative_intensity": 0, "raman_active": true, "kinetic_energy": "O 97%", "motion": "stretches Sn–O and Fe–O"}, {"frequency_cm-1": 674, "symmetry": "A″ (∥ b)", "relative_intensity": 1, "raman_active": true, "kinetic_energy": "O 100%", "motion": "stretches Sn–O and Fe–O"}, {"frequency_cm-1": 693, "symmetry": "A′ (⊥ b)", "relative_intensity": 0, "raman_active": true, "kinetic_energy": "O 100%", "motion": "stretches Sn–O and Fe–O"}]}, "ground_state": {"method": "r²SCAN+U", "program": "dft", "energy_above_hull_meV_per_atom": 30, "magnetic_order": "antiferromagnetic"}, "notes_on_the_results": {"notes": ["The second strongest line, at 332 cm⁻¹, is 89% as strong as the strongest, so a small error could make them change places.", "The Born charges, as means over directions and each element's atoms, are 2.45 for Ca, 4.20 for La, 3.93 for Fe, 4.44 for Sn and −2.50 for O. A line's dipole needn't follow from the mean Born charges, since their principal values run from −3.32 to −1.71 for O."]}, "run_times": {"this_property": ["r²SCAN+U finite-difference Γ-point phonons with their ground state (40 atoms, 32 k-points, spin-polarised): 51 min on 16 vCPUs (AMD EPYC).", "r²SCAN+U single point with Berry-phase polarisation, 48 runs (40 atoms, 48 k-points, spin-polarised): 2.0 to 13 min each on 4 vCPUs, summing to 3.7 h.", "r²SCAN+U single point with Berry-phase polarisation, 11 runs (40 atoms, 48 k-points, spin-polarised): 41 to 72 s each on 16 vCPUs (AMD EPYC), summing to 11 min.", "r²SCAN+U single point with Berry-phase polarisation, 2 runs (40 atoms, 48 k-points, spin-polarised): 5 s each on one H100 GPU.", "HSE06 single point (40 atoms, 12 k-points, spin-polarised): 2.0 min on 16 vCPUs (AMD EPYC).", "HSE06 DFPT permittivity and Born charges with their ground state (40 atoms, 12 k-points, further k-points of its own for the field's response, spin-polarised): 11 min on 32 vCPUs (AMD EPYC).", "Together these used 38 vCPU-hours and 11 s of an H100."]}}